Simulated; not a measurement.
{"material": "amorphous La₅₀Lu₅₀ oxynitride with 13% N", "nominal_atomic_percent": {"La": 20.76, "Lu": 20.76, "N": 7.6, "O": 50.88}, "how_its_cells_were_made": "The learned potential PET-MAD-S 1.6 cooled 6 melts of about 100 atoms (starting temperature 4100 to 4500 K) at 90 to 280 K/ps, with its pressure corrected to DFT's, to 45% of their starting temperature, and then to 300 K in a few ps. VASP, in r²SCAN+rVV10 without spin, then relaxed each glass's atoms and volume at 0 K. Springs kept the hot anions from pairing. So fast a quench leaves more disorder than a real glass has, and the composition may really crystallise or unmix.", "cell": "Number 2 of 6. One cell's values scatter about the glass's.", "atoms_in_the_cell": {"La": 20, "Lu": 21, "N": 7, "O": 51}, "structure": {"method": "A learned potential's quench, last relaxed in r²SCAN+rVV10 by our DFT code.", "cubic_cell_side_angstrom": 11.72, "positions_angstrom": {"La": [[7.17, 0.04, 2.93], [1.69, 8.94, 9.25], [9.9, 6.3, 10.11], [7.72, 3.97, 0.51], [7.3, 8.82, 11.51], [4.69, 6.36, 9.32], [10.79, 3.18, 7.64], [5.11, 10.35, 8.94], [2.51, 5.79, 3.24], [6.6, 6.98, 3.42], [3.4, 11.65, 3.86], [0.27, 3.34, 11.12], [5.1, 1.12, 11.46], [3.83, 9.14, 0.9], [5.59, 1.38, 6.46], [8.24, 3.44, 4.19], [10.35, 8.98, 7.46], [10.34, 6.07, 2.11], [3.11, 2.5, 8.85], [10.82, 9.47, 0.63]], "Lu": [[0.72, 3.06, 2.83], [7.64, 6.75, 6.88], [1.02, 11.51, 6.35], [11.3, 0.28, 9.35], [4.78, 2.84, 2.89], [5.11, 5.0, 6.07], [6.8, 9.86, 5.63], [8.29, 0.39, 10.44], [6.8, 3.54, 9.04], [3.58, 7.93, 6.01], [1.35, 9.04, 3.48], [0.01, 6.34, 5.6], [3.51, 4.05, 11.72], [9.97, 1.14, 1.37], [9.76, 9.33, 4.13], [10.64, 0.77, 4.45], [1.67, 6.58, 11.72], [1.52, 5.58, 8.15], [8.73, 0.4, 6.98], [2.2, 2.83, 5.66], [1.89, 0.25, 0.35]], "N": [[0.76, 4.29, 6.51], [1.64, 4.66, 1.19], [0.43, 7.39, 7.71], [2.85, 2.11, 11.25], [4.9, 0.8, 2.18], [3.57, 6.14, 7.31], [10.89, 0.98, 6.71]], "O": [[2.38, 5.16, 10.14], [4.56, 6.25, 4.34], [2.91, 0.84, 6.3], [8.16, 5.3, 2.54], [6.49, 10.97, 10.87], [4.87, 3.95, 9.95], [7.63, 9.23, 3.67], [7.35, 5.44, 5.24], [7.14, 2.17, 10.72], [7.83, 2.32, 7.54], [6.04, 7.97, 6.11], [1.68, 7.35, 4.82], [10.39, 2.52, 3.23], [7.99, 4.88, 10.12], [8.93, 10.18, 5.94], [2.87, 3.36, 3.71], [6.69, 11.13, 7.34], [5.99, 2.99, 4.56], [5.85, 8.09, 1.43], [3.29, 9.48, 4.38], [1.04, 1.42, 4.36], [5.65, 11.4, 4.74], [0.5, 10.51, 8.1], [9.93, 11.21, 2.85], [4.89, 1.13, 8.82], [5.27, 3.98, 1.25], [0.38, 1.63, 1.24], [0.1, 5.14, 3.7], [3.43, 9.25, 7.71], [11.38, 4.72, 9.29], [8.99, 10.96, 0.38], [6.37, 5.34, 7.8], [8.85, 7.56, 8.44], [11.09, 8.34, 2.7], [2.18, 7.67, 1.83], [2.05, 10.6, 2.03], [10.13, 1.54, 10.88], [9.26, 7.69, 0.37], [0.11, 7.73, 10.98], [5.97, 8.32, 9.77], [9.87, 7.48, 5.46], [3.18, 7.78, 10.84], [0.48, 10.86, 10.93], [10.17, 4.65, 0.36], [8.39, 1.08, 4.85], [9.37, 11.17, 8.87], [8.03, 2.03, 1.93], [0.06, 10.28, 4.88], [3.53, 10.84, 11.03], [0.71, 2.06, 9.02], [4.09, 3.24, 6.69]]}}, "density": {"method": "The volume that VASP's r²SCAN+rVV10 gave after the learned potential's quench.", "known_error": "It was 4% from the measured density (root mean square) in 45 oxide glasses and dense films.", "g_per_cm3": 7.6}, "thermal_conductivity": {"method": "Calculated by the harmonic theory of Allen and Feldman, in r²SCAN+rVV10 without spin, by our plane-wave PAW DFT code. That relaxed the cell's atoms again at its volume, to 0.003 eV/Å, and found its force constants by perturbation theory, at 500 eV and Γ. They were interpolated to 4×4×4 wavevectors, with the long-ranged forces of the Born charges. A mode's diffusivity sums its couplings to the others by the heat flux, and we gave that sum's delta function a Gaussian's standard deviation of 0.83 meV, which is four spacings of the lower half of the modes. The modes have Bose–Einstein statistics, and the structure is frozen at every temperature. Anharmonicity, the long free paths of sound waves, any electrons' heat and a film's interfaces are left out.", "known_error": "It usually reads low, and it failed its check on films. For about 55 bulk oxide glasses at room temperature, it gave a median 0.8 of the measured value, and 0.65 to 1.1 for eight in ten. About a quarter of those were measured as diffusivities, which we multiplied by our own heat capacities. For 19 oxide and nitride films the median was 0.8 too, but that range was 0.5 to 1.6, and it predicted the changes between one laboratory's films no better than assuming none. In–Zn and In–Ga–Zn oxides read 0.45 to 0.75, and no oxide of Hf or Zr could be checked. Other temperatures are nearly unchecked, and the cold values can be much lower still, as Si₃N₄'s was at 100 K.", "at_300_k_w_per_m_k": 0.7, "along_x_y_and_z_at_300_k_w_per_m_k": [0.684, 0.697, 0.718], "by_temperature_w_per_m_k": {"100 K": 0.424, "150 K": 0.541, "200 K": 0.617, "250 K": 0.667, "300 K": 0.7, "400 K": 0.738, "500 K": 0.759, "600 K": 0.77}}, "dielectric_response": {"method": "Perturbation theory in r²SCAN+rVV10 by our DFT code, on a shifted 2×2×2 mesh, with the ions' part from the harmonic modes at Γ. One soft mode can dominate that part in a cell.", "known_error": "These weren't themselves checked against measurements. In 356 oxide cells both constants were a median 2% above those of a method in VASP, whose static constant erred by about 25% against measured oxides. That one was 1.6 to 1.8 times too high for five of nine films with much La or Zr, and only 0.4 to 0.6 of the four highest measured constants, those of Nb₂O₅, SrTa₂O₆, LaLuO₃ and a bismuth borate.", "electronic_dielectric_constant": 4.48, "static_dielectric_constant": 21.8, "mean_born_charges_e": {"La": 4.03, "Lu": 3.41, "N": -3.09, "O": -2.56}}, "notes_on_the_results": {"remarks": ["1 of the 6 melts showed Bragg peaks at first, and ended amorphous only when cooled again, faster."]}, "run_times": ["r²SCAN+rVV10 relaxation, perturbation theory with a field and Allen–Feldman sums in our DFT code (99 atoms): 970 s on 16 vCPUs (AMD EPYC)."]}